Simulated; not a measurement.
{"material": "amorphous Y₀.₉Ti₀.₁O₀.₉₄N₀.₄ on monolayer WSe₂", "family": "amorphous insulators on monolayer channels", "design": {"channel": "WSe2", "host": "Y", "guest": "Ti", "share": 0.1, "nitrogen": 0.3}, "what": "one periodic stack of amorphous Y₀.₉Ti₀.₁O₀.₉₄N₀.₄ and monolayer WSe₂, with two interfaces", "formula": "Ti5W12Y45H8N21O50Se24", "method": "A stack is periodic, with one perfect trigonal prismatic sheet of 12 formula units between the two faces of a film of the insulator. The film was melted and quenched alone by the learned potential PET-MAD, with every mass set to 25 u, and four hydrogens on each face, which extra anions balance (two H₂O in an oxide). Restraints kept it within 21 Å, the anions apart, and each hydrogen on an anion near its face. That potential, with D3's dispersion, laid the sheet on the film and set the stack's height. Then r²SCAN+rVV10 relaxed its atoms for up to about eight steps at Γ, and r²SCAN at one other k-point lined up the sheet and the film's middle by the potentials at their atoms. The insulator's edges are medians over 6 cells of the glass alone, which PET-MAD quenched and r²SCAN relaxed. They are from PBE0 with 1/ε∞ of exact exchange, in one snapshot of PET-MAD's zero-point and 300 K vibrations. The sheet is cut from the 2H crystal, as r²SCAN+rVV10 relaxes that. Its edges are the free sheet's in HSE06, each moved as spin–orbit coupling moves r²SCAN's. The code is our DFT code, but for the crystal, the spin–orbit shifts and the glass's ε∞, which are VASP's.", "check_against_measurements": {"summary": "This method failed its check, against 20 barriers for holes by photoemission on MoS₂ and WS₂ of one or more layers. A change of insulator was 1.31 eV off (root mean square), where 0.5 was allowed and predicting no change gives 1.28. The values were 1.0 eV off, and the worst, one each of TiO₂ and ZnO, 2.5 eV. Three changes of channel on silica were 0.95 eV off, against 0.57. Six conduction edges by internal photoemission were from 0.4 eV too low to 1.4 eV too high. These figures are from before hydrogen was tethered to the anions in the melt. The channel's gap, which the barrier for electrons subtracts, is unchecked, as are the density, the permittivity and the bonds.", "properties": {}}, "caveats": ["The barriers rest on the dipoles of the film's faces, which the potential and the assumed amount of hydrogen set, and the standard errors leave that out. The potential feels no long-range field, and nothing keeps a film unpolarised. So a stack's barriers are for the film's middle, between faces whose own can differ by 2 eV. An insulator that is grown on a sheet may meet it quite differently, and its screening of the sheet's gap isn't included.", "A stack has a gap if r²SCAN gives it over 0.3 eV at its one k-point. The others are averaged in, and the mean is unsound if they are the majority.", "By our own rule, a cell is partly crystallised if its cations' strongest Bragg peak is over half a perfect crystal's. Glassy ones have 0.15 to 0.4 of it, and some lie between.", "The hybrid's gaps of these glasses can miss those of real films by about 2 eV either way. Silica's is 9.9 eV against a measured 8.9 (Afanas'ev and Stesmans, 2000).", "The quick quench leaves defects in some films, such as molecules of water, or silicon with under four anions."], "this_stack": {"electron_barrier_ev": 2.102, "hole_barrier_ev": 0.164, "r2scan_gap_at_one_k_point_ev": 1.046}, "mean_of_all_stacks": {"electron_barrier_ev": 2.295, "hole_barrier_ev": -0.026, "percent_with_a_gap": 100.0}, "partly_crystallised": false, "strongest_bragg_peak_of_the_cations": 0.239, "closest_pair_across_without_hydrogen": {"atoms": "Se–O", "angstrom": 2.96}, "hydrogens_on_no_anion": 0, "oxygens_with_two_or_more_hydrogens": 0, "quench_ps": 15.0, "structure_from_learned_potential": {"lattice_angstrom": [[11.424, 0.0, 0.0], [-5.712, 9.894, 0.0], [0.0, 0.0, 25.256]], "sites_fractional": [["W", 0.1849, 0.6712, 0.0562], ["Se", 0.8523, 0.3379, 0.9894], ["Se", 0.8536, 0.338, 0.1222], ["W", 0.3517, 0.0032, 0.057], ["Se", 0.019, 0.6714, 0.9907], ["Se", 0.018, 0.6696, 0.1224], ["W", 0.1869, 0.1703, 0.0561], ["Se", 0.855, 0.8397, 0.9922], ["Se", 0.851, 0.8366, 0.1219], ["W", 0.3551, 0.5035, 0.0547], ["Se", 0.0194, 0.1696, 0.9901], ["Se", 0.0211, 0.1727, 0.1218], ["W", 0.5196, 0.8368, 0.0566], ["Se", 0.1862, 0.5045, 0.9899], ["Se", 0.1874, 0.5029, 0.1187], ["W", 0.5199, 0.3378, 0.0557], ["Se", 0.1859, 0.0027, 0.9907], ["Se", 0.1864, 0.0048, 0.123], ["W", 0.685, 0.6696, 0.0561], ["Se", 0.3526, 0.3354, 0.9893], ["Se", 0.3539, 0.3379, 0.1213], ["W", 0.8537, 0.0058, 0.0572], ["Se", 0.5207, 0.6723, 0.9895], ["Se", 0.5182, 0.6689, 0.1216], ["W", 0.6879, 0.1722, 0.0564], ["Se", 0.352, 0.8366, 0.991], ["Se", 0.3525, 0.8361, 0.1225], ["W", 0.8521, 0.5035, 0.0562], ["Se", 0.5188, 0.1689, 0.991], ["Se", 0.52, 0.1716, 0.1218], ["W", 0.0205, 0.8379, 0.0572], ["Se", 0.6863, 0.5041, 0.9897], ["Se", 0.6854, 0.5037, 0.1221], ["W", 0.0173, 0.3362, 0.055], ["Se", 0.6888, 0.0046, 0.9917], ["Se", 0.6853, 0.0045, 0.1228], ["O", 0.2162, 0.9667, 0.6519], ["O", 0.9776, 0.5037, 0.6706], ["Y", 0.9483, 0.3859, 0.8127], ["O", 0.0456, 0.1175, 0.371], ["N", 0.8825, 0.4343, 0.3169], ["O", 0.4721, 0.6518, 0.3245], ["N", 0.8551, 0.2176, 0.6025], ["Ti", 0.7151, 0.0355, 0.8594], ["Y", 0.9379, 0.1154, 0.776], ["O", 0.0997, 0.3128, 0.8088], ["Y", 0.2619, 0.2531, 0.5299], ["O", 0.6065, 0.5096, 0.2901], ["O", 0.0678, 0.5931, 0.5512], ["N", 0.1248, 0.3809, 0.3149], ["Y", 0.529, 0.3026, 0.6521], ["O", 0.184, 0.3862, 0.4999], ["Y", 0.6019, 0.8454, 0.515], ["Y", 0.8848, 0.4553, 0.591], ["O", 0.8401, 0.3484, 0.5045], ["N", 0.8696, 0.2566, 0.7455], ["O", 0.9037, 0.6142, 0.3961], ["Y", 0.6781, 0.4019, 0.4964], ["O", 0.9011, 0.1616, 0.2624], ["O", 0.3486, 0.3007, 0.6123], ["Y", 0.4028, 0.5044, 0.6434], ["O", 0.7969, 0.9016, 0.3219], ["O", 0.0673, 0.5233, 0.4119], ["O", 0.1336, 0.9242, 0.3222], ["Y", 0.4352, 0.249, 0.4194], ["Y", 0.4291, 0.5493, 0.4663], ["Y", 0.1679, 0.127, 0.6498], ["Y", 0.1371, 0.3627, 0.2255], ["O", 0.5819, 0.8276, 0.2375], ["Y", 0.2585, 0.6014, 0.5524], ["Y", 0.6466, 0.1577, 0.5648], ["Y", 0.3422, 0.936, 0.4856], ["N", 0.6314, 0.357, 0.7387], ["O", 0.7678, 0.8387, 0.5684], ["O", 0.4318, 0.0417, 0.4042], ["Y", 0.9661, 0.9024, 0.527], ["Y", 0.6891, 0.5654, 0.8231], ["Y", 0.2653, 0.9623, 0.7381], ["Y", 0.3825, 0.4204, 0.313], ["O", 0.6315, 0.9852, 0.3674], ["O", 0.4808, 0.3975, 0.4895], ["O", 0.1445, 0.5836, 0.7889], ["Y", 0.0329, 0.6586, 0.4738], ["Y", 0.698, 0.6201, 0.5807], ["N", 0.0559, 0.108, 0.5685], ["Y", 0.9926, 0.3123, 0.6711], ["N", 0.3799, 0.8491, 0.73], ["O", 0.17, 0.8229, 0.4218], ["Y", 0.3126, 0.4751, 0.8011], ["O", 0.8926, 0.8157, 0.2453], ["N", 0.7539, 0.056, 0.4862], ["O", 0.2736, 0.7303, 0.6232], ["Y", 0.3647, 0.6893, 0.2573], ["Y", 0.5855, 0.774, 0.7475], ["O", 0.1957, 0.4616, 0.6371], ["O", 0.459, 0.1085, 0.7895], ["O", 0.4635, 0.4039, 0.8161], ["O", 0.1371, 0.5675, 0.2335], ["O", 0.6772, 0.3461, 0.4029], ["Y", 0.6723, 0.7184, 0.2748], ["Y", 0.0091, 0.0173, 0.2892], ["O", 0.4678, 0.6069, 0.5642], ["Ti", 0.0677, 0.6968, 0.7928], ["O", 0.8813, 0.5604, 0.8072], ["Y", 0.832, 0.0061, 0.628], ["N", 0.6648, 0.3724, 0.5835], ["Ti", 0.8805, 0.4335, 0.3885], ["O", 0.6342, 0.8784, 0.6683], ["Y", 0.6613, 0.1419, 0.4275], ["Y", 0.8286, 0.0006, 0.4029], ["O", 0.5658, 0.1262, 0.6557], ["Y", 0.637, 0.3448, 0.3076], ["O", 0.0681, 0.7424, 0.7226], ["Y", 0.3952, 0.8575, 0.8214], ["O", 0.5356, 0.9748, 0.8891], ["N", 0.8186, 0.6291, 0.5061], ["Y", 0.1237, 0.9893, 0.4055], ["O", 0.7993, 0.2137, 0.8597], ["N", 0.6672, 0.9824, 0.791], ["Y", 0.4555, 0.7861, 0.3857], ["Y", 0.9445, 0.2267, 0.5228], ["O", 0.3426, 0.4894, 0.2354], ["Y", 0.8134, 0.5812, 0.7057], ["O", 0.8843, 0.6658, 0.6248], ["Y", 0.6475, 0.1459, 0.7408], ["N", 0.6058, 0.7372, 0.4388], ["O", 0.3382, 0.2037, 0.7197], ["N", 0.4186, 0.2417, 0.3339], ["N", 0.5752, 0.1342, 0.2696], ["Ti", 0.94, 0.3001, 0.3129], ["Y", 0.123, 0.3534, 0.4024], ["Y", 0.7738, 0.6903, 0.4276], ["O", 0.4963, 0.9437, 0.5593], ["O", 0.7392, 0.7253, 0.8763], ["Y", 0.1065, 0.7722, 0.6129], ["N", 0.1931, 0.853, 0.8193], ["O", 0.1759, 0.1874, 0.2422], ["O", 0.8624, 0.9991, 0.862], ["O", 0.5378, 0.1654, 0.4928], ["Y", 0.2117, 0.6291, 0.7019], ["N", 0.9881, 0.1025, 0.6921], ["O", 0.2562, 0.1152, 0.4689], ["O", 0.3377, 0.4061, 0.4007], ["N", 0.4511, 0.6877, 0.8268], ["Y", 0.3733, 0.0223, 0.3192], ["Y", 0.4653, 0.9062, 0.6466], ["Ti", 0.4689, 0.2717, 0.7727], ["O", 0.7251, 0.6853, 0.755], ["O", 0.3775, 0.5739, 0.7231], ["O", 0.6047, 0.5285, 0.6587], ["Y", 0.6827, 0.0132, 0.2807], ["N", 0.3628, 0.7373, 0.4796], ["N", 0.8839, 0.2518, 0.3855], ["N", 0.3199, 0.7977, 0.3206], ["Y", 0.1082, 0.7093, 0.3429], ["N", 0.9274, 0.8957, 0.443], ["O", 0.1367, 0.8552, 0.532], ["H", 0.5635, 0.1421, 0.2296], ["H", 0.2413, 0.1806, 0.2203], ["H", 0.0934, 0.5957, 0.208], ["H", 0.9277, 0.7843, 0.2175], ["H", 0.7519, 0.7337, 0.914], ["H", 0.8305, 0.901, 0.8645], ["H", 0.5247, 0.0374, 0.9115], ["H", 0.5067, 0.7042, 0.8606]]}, "structure_after_r2scan": {"lattice_angstrom": [[11.424, 0.0, 0.0], [-5.712, 9.894, 0.0], [0.0, 0.0, 25.256]], "sites_fractional": [["W", 0.2196, 0.6728, 0.0534], ["Se", 0.8881, 0.3406, 0.9862], ["Se", 0.8889, 0.3402, 0.1191], ["W", 0.3877, 0.0061, 0.0534], ["Se", 0.0549, 0.6733, 0.9864], ["Se", 0.0541, 0.6737, 0.1196], ["W", 0.2224, 0.1738, 0.0525], ["Se", 0.8909, 0.8423, 0.9873], ["Se", 0.8886, 0.8407, 0.1181], ["W", 0.3897, 0.5061, 0.0523], ["Se", 0.0548, 0.1729, 0.9859], ["Se", 0.0552, 0.1735, 0.1182], ["W", 0.5542, 0.8393, 0.0537], ["Se", 0.2219, 0.5073, 0.9863], ["Se", 0.2231, 0.5059, 0.1172], ["W", 0.5546, 0.3403, 0.0528], ["Se", 0.2228, 0.0068, 0.9864], ["Se", 0.2216, 0.0075, 0.1193], ["W", 0.7214, 0.6737, 0.0526], ["Se", 0.3886, 0.3396, 0.9859], ["Se", 0.3884, 0.34, 0.1191], ["W", 0.888, 0.0077, 0.0527], ["Se", 0.5547, 0.6744, 0.9866], ["Se", 0.5549, 0.6722, 0.1194], ["W", 0.7223, 0.1735, 0.0528], ["Se", 0.3859, 0.8378, 0.988], ["Se", 0.3871, 0.8389, 0.12], ["W", 0.8888, 0.5072, 0.053], ["Se", 0.5545, 0.1732, 0.9874], ["Se", 0.5556, 0.1739, 0.1189], ["W", 0.0563, 0.8403, 0.0528], ["Se", 0.7219, 0.5069, 0.9866], ["Se", 0.7215, 0.5071, 0.1189], ["W", 0.0543, 0.3395, 0.0518], ["Se", 0.721, 0.0057, 0.9871], ["Se", 0.7215, 0.0068, 0.1196], ["O", 0.2064, 0.967, 0.6527], ["O", 0.964, 0.5038, 0.6704], ["Y", 0.9406, 0.3881, 0.8146], ["O", 0.0291, 0.1158, 0.3749], ["N", 0.8926, 0.4545, 0.3127], ["O", 0.4575, 0.6551, 0.3249], ["N", 0.8424, 0.2131, 0.6039], ["Ti", 0.7083, 0.0308, 0.8585], ["Y", 0.9305, 0.1189, 0.7774], ["O", 0.0914, 0.3165, 0.811], ["Y", 0.2522, 0.2528, 0.531], ["O", 0.6013, 0.5183, 0.2955], ["O", 0.0589, 0.5935, 0.5529], ["N", 0.1191, 0.3774, 0.3139], ["Y", 0.517, 0.3016, 0.6537], ["O", 0.1703, 0.3818, 0.5011], ["Y", 0.5912, 0.8465, 0.5156], ["Y", 0.8734, 0.4545, 0.5904], ["O", 0.8281, 0.3443, 0.5069], ["N", 0.8628, 0.2613, 0.7472], ["O", 0.8941, 0.616, 0.3969], ["Y", 0.667, 0.3997, 0.4974], ["O", 0.8948, 0.1655, 0.2587], ["O", 0.3382, 0.3009, 0.6134], ["Y", 0.3933, 0.5049, 0.6444], ["O", 0.7832, 0.9068, 0.3219], ["O", 0.0516, 0.5172, 0.4137], ["O", 0.1187, 0.9266, 0.3242], ["Y", 0.4257, 0.2494, 0.4193], ["Y", 0.4155, 0.55, 0.4667], ["Y", 0.1581, 0.1271, 0.6509], ["Y", 0.1357, 0.3503, 0.2251], ["O", 0.564, 0.8296, 0.2382], ["Y", 0.2482, 0.601, 0.5535], ["Y", 0.6356, 0.1578, 0.565], ["Y", 0.331, 0.9391, 0.4866], ["N", 0.6212, 0.3566, 0.7412], ["O", 0.7555, 0.8376, 0.5687], ["O", 0.4198, 0.0429, 0.4036], ["Y", 0.9543, 0.8967, 0.5292], ["Y", 0.6781, 0.5618, 0.8208], ["Y", 0.2569, 0.9617, 0.7382], ["Y", 0.3762, 0.4284, 0.3163], ["O", 0.6146, 0.9821, 0.3682], ["O", 0.4725, 0.3996, 0.4883], ["O", 0.1393, 0.5869, 0.7904], ["Y", 0.023, 0.6564, 0.4752], ["Y", 0.6852, 0.6185, 0.5812], ["N", 0.0451, 0.1052, 0.5697], ["Y", 0.9812, 0.3123, 0.672], ["N", 0.373, 0.848, 0.7313], ["O", 0.1593, 0.824, 0.4235], ["Y", 0.3051, 0.4766, 0.8031], ["O", 0.8744, 0.8213, 0.2444], ["N", 0.7437, 0.0565, 0.485], ["O", 0.265, 0.7286, 0.6247], ["Y", 0.3471, 0.6848, 0.2582], ["Y", 0.5769, 0.7734, 0.7473], ["O", 0.1849, 0.4592, 0.6386], ["O", 0.4502, 0.1043, 0.7914], ["O", 0.4532, 0.402, 0.8174], ["O", 0.1208, 0.5437, 0.2237], ["O", 0.6678, 0.3486, 0.4007], ["Y", 0.6574, 0.7224, 0.2766], ["Y", 0.9959, 0.0197, 0.2919], ["O", 0.4566, 0.6053, 0.565], ["Ti", 0.0591, 0.697, 0.7927], ["O", 0.8729, 0.5608, 0.807], ["Y", 0.8226, 0.0038, 0.6295], ["N", 0.6524, 0.3715, 0.5845], ["Ti", 0.8734, 0.4374, 0.3851], ["O", 0.6233, 0.8755, 0.6684], ["Y", 0.6522, 0.1439, 0.4261], ["Y", 0.8091, 0.9898, 0.4053], ["O", 0.5539, 0.1253, 0.6578], ["Y", 0.6267, 0.3485, 0.3078], ["O", 0.0652, 0.7422, 0.722], ["Y", 0.3834, 0.8543, 0.8213], ["O", 0.5292, 0.9721, 0.8893], ["N", 0.8102, 0.6267, 0.5076], ["Y", 0.1116, 0.9911, 0.4081], ["O", 0.7924, 0.2092, 0.8601], ["N", 0.6665, 0.9848, 0.7898], ["Y", 0.4372, 0.786, 0.3861], ["Y", 0.934, 0.2226, 0.525], ["O", 0.3393, 0.4868, 0.2354], ["Y", 0.8057, 0.5807, 0.7048], ["O", 0.8744, 0.6708, 0.6252], ["Y", 0.6402, 0.1475, 0.7419], ["N", 0.5952, 0.7376, 0.4384], ["O", 0.3306, 0.202, 0.7208], ["N", 0.4064, 0.2434, 0.3323], ["N", 0.5676, 0.1384, 0.2712], ["Ti", 0.9343, 0.3079, 0.3085], ["Y", 0.1053, 0.3453, 0.4022], ["Y", 0.7607, 0.6851, 0.4302], ["O", 0.4867, 0.9441, 0.5603], ["O", 0.7301, 0.7187, 0.8768], ["Y", 0.097, 0.7703, 0.6148], ["N", 0.1826, 0.8532, 0.8202], ["O", 0.1677, 0.172, 0.2406], ["O", 0.8576, 0.996, 0.8621], ["O", 0.5288, 0.1666, 0.4919], ["Y", 0.2031, 0.628, 0.703], ["N", 0.9785, 0.1038, 0.6935], ["O", 0.2495, 0.1149, 0.4704], ["O", 0.3216, 0.4057, 0.4018], ["N", 0.4473, 0.6897, 0.8282], ["Y", 0.3629, 0.0236, 0.3193], ["Y", 0.4566, 0.9061, 0.6474], ["Ti", 0.4584, 0.2678, 0.7748], ["O", 0.7161, 0.6851, 0.7542], ["O", 0.3679, 0.5726, 0.7246], ["O", 0.5944, 0.5265, 0.6594], ["Y", 0.674, 0.0164, 0.2824], ["N", 0.3514, 0.7358, 0.4797], ["N", 0.8666, 0.2532, 0.3782], ["N", 0.3014, 0.7958, 0.319], ["Y", 0.0918, 0.7179, 0.3456], ["N", 0.9149, 0.8905, 0.4451], ["O", 0.1278, 0.854, 0.5336], ["H", 0.5566, 0.1399, 0.2308], ["H", 0.2549, 0.1845, 0.2509], ["H", 0.0444, 0.5313, 0.2448], ["H", 0.9153, 0.7869, 0.2205], ["H", 0.7671, 0.7325, 0.9119], ["H", 0.8258, 0.8981, 0.8637], ["H", 0.5245, 0.0491, 0.9026], ["H", 0.5111, 0.7112, 0.8598]]}, "definitions": "The barrier for holes is the channel's valence edge less the insulator's, and that for electrons is the insulator's conduction edge less the channel's. By our own rule, the glass's valence edge passes over one filled level for every 20 anions, which in oxides usually puts it 0.2 to 0.7 eV under the highest, and with nitrogen can put it further. Its conduction edge passes over up to as many empty levels that are spread over fewer than ten atoms.", "run_times": ["r²SCAN and HSE06 on the channel in our DFT code, 2 runs (3 to 12 atoms): 24 to 45 s each on 16 vCPUs (AMD EPYC, Intel Xeon).", "melt, quench and vibrations of the glass with PET-MAD, 6 runs (101 atoms): 1,977 to 2,449 s each on 4 vCPUs (AMD EPYC).", "r²SCAN relaxation of the glass in our DFT code, 6 runs (101 atoms): 224 to 475 s each on 16 vCPUs (AMD EPYC, Intel Xeon).", "levels of the glass in our DFT code, once with HSE06 and twice with dielectric-dependent PBE0, 6 runs (101 atoms): 258 to 420 s each on 16 vCPUs (AMD EPYC).", "melt and quench of the film with PET-MAD, 16 runs (129 atoms): 1,129 to 3,115 s each on 4 vCPUs (AMD EPYC, Intel Xeon).", "relaxation of the sheet on the film with PET-MAD and D3, 16 runs (165 atoms): 224 to 1,116 s each on 4 vCPUs (AMD EPYC, Intel Xeon).", "r²SCAN+rVV10 relaxation of the stack in our DFT code, 16 runs (165 atoms): 97 to 572 s each on 16 vCPUs (AMD EPYC, Intel Xeon)."]}